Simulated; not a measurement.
{"material": "amorphous Zr₀.₈Ho₀.₂O₁.₉ on 4H-SiC", "family": "amorphous insulators on GaN and silicon carbide", "design": {"channel": "4H-SiC", "host": "Zr", "guest": "Ho", "share": 0.2, "nitrogen": 0}, "what": "one periodic stack of amorphous Zr₀.₈Ho₀.₂O₁.₉ and 4H-SiC(0001), with two interfaces", "formula": "Ho6Zr24C120H24O69Si120", "method": "Quenched from the melt with the learned potential PET-MAD, and partly relaxed in r²SCAN (our DFT code) with the channel's inner planes held. The barriers use this stack's line-up, HSE06 edges for the channel, and dielectric-dependent PBE0 edges for the vibrating glass. The channel is two mirrored halves, whose backs are capped with hydrogen and face each other across a gap.", "check_against_measurements": {"summary": "Barriers for holes were compared with 18 photoemission values from three groups, mostly of simple oxides on GaN. A change of insulator within one group's values was 0.63 eV off, against 1.03 eV for predicting no change, but among the metal oxides alone it was hardly better than predicting no change. Barriers for electrons failed the same check (1.6 eV off, no better than no change), and oxynitrides, the interface's own dipole and the other properties are unchecked.", "properties": {"barrier for holes": {"bar": "missed, with an error in a change of 0.63 eV, where 0.5 was allowed and predicting no change gives 1.03", "least_change_taken_as_resolved": "0.65 eV"}}, "failed": {"barrier for electrons": "an error in a change of 1.63 eV, against a bar of 0.50 and 1.60 for predicting no change"}}, "known_limit": "Against 12 measured cases on GaN and SiC, ten of this method's conduction edges were within about 0.8 eV, as often high as low. MgO's was about 3 eV too low, and that of an oxide of Al and Ti 1.5 eV too high. So a change in the barrier for electrons between insulators was no better than predicting none. Where our DFT code holds a lanthanide's 4f shell in the core, it uses pslibrary's PAW files with an added f projector. That projector was set by agreement with VASP, so a repeat in VASP isn't wholly independent.", "caveats": ["The learned potential treated Ho as Y. DFT has Ho with its 4f shell in the core, so the edges leave out any 4f levels.", "By our own rule, a cell is partly crystallised if its cations' strongest Bragg peak is over half a perfect crystal's. Glassy ones have 0.15 to 0.4 of it, and some lie between.", "The hybrid's gaps of these glasses can miss those of real films by about 2 eV either way. Silica's is 9.9 eV against a measured 8.9 (Afanas'ev and Stesmans, 2000), and MgO's barriers on GaN are 2.3 eV for holes and 0.1 for electrons, against a measured 1.2 and 2.8 (Supardan and colleagues, 2019)."], "quench_ps": 13.8, "partly_crystallised": false, "strongest_bragg_peak_of_the_cations": 0.332, "barriers_ev": {"electrons": 0.2, "holes": 2.342}, "r2scan_gap_at_one_k_point_ev": 2.577, "largest_force_left_ev_angstrom": 0.042, "structure_from_learned_potential": {"lattice_angstrom": [[9.228, 5.328, 0.0], [-9.228, 5.328, 0.0], [0.0, 0.0, 43.759]], "sites_fractional": [["Si", 0.999, 0.5048, 0.6255], ["Si", 0.1642, 0.837, 0.6263], ["Si", 0.9987, 0.0037, 0.6271], ["Si", 0.1669, 0.3411, 0.6276], ["Si", 0.3348, 0.6728, 0.6261], ["Si", 0.3353, 0.1732, 0.6274], ["Si", 0.4994, 0.505, 0.627], ["Si", 0.6665, 0.8358, 0.6255], ["Si", 0.509, 0.0043, 0.6258], ["Si", 0.6654, 0.3393, 0.6273], ["Si", 0.8331, 0.6704, 0.6261], ["Si", 0.8357, 0.1737, 0.6258], ["C", 0.167, 0.6718, 0.6122], ["C", 0.3362, 0.0045, 0.6135], ["C", 0.1667, 0.1716, 0.6136], ["C", 0.3332, 0.5041, 0.6124], ["C", 0.5012, 0.8358, 0.611], ["C", 0.4991, 0.3381, 0.6123], ["C", 0.6658, 0.6687, 0.6121], ["C", 0.834, 0.0047, 0.6121], ["C", 0.6701, 0.1745, 0.612], ["C", 0.8319, 0.5035, 0.6119], ["C", 0.9995, 0.8384, 0.6118], ["C", 0.0018, 0.3383, 0.6117], ["Si", 0.1668, 0.6677, 0.5689], ["Si", 0.3338, 0.0009, 0.5694], ["Si", 0.1667, 0.1676, 0.5695], ["Si", 0.3332, 0.5003, 0.569], ["Si", 0.5, 0.8335, 0.5684], ["Si", 0.4997, 0.3341, 0.5691], ["Si", 0.6662, 0.6666, 0.5688], ["Si", 0.8336, 0.0008, 0.5688], ["Si", 0.6674, 0.1684, 0.5688], ["Si", 0.8327, 0.5003, 0.5689], ["Si", 0.9999, 0.8343, 0.5688], ["Si", 0.0004, 0.3339, 0.5687], ["C", 0.1667, 0.5, 0.5545], ["C", 0.3333, 0.8333, 0.5545], ["C", 0.1667, 1.0, 0.5545], ["C", 0.3333, 0.3333, 0.5545], ["C", 0.5, 0.6667, 0.5545], ["C", 0.5, 0.1667, 0.5545], ["C", 0.6667, 0.5, 0.5545], ["C", 0.8333, 0.8333, 0.5545], ["C", 0.6667, 1.0, 0.5545], ["C", 0.8333, 0.3333, 0.5545], ["C", 0.0, 0.6667, 0.5545], ["C", 0.0, 0.1667, 0.5545], ["Si", 0.1667, 0.5, 0.5112], ["Si", 0.3333, 0.8333, 0.5112], ["Si", 0.1667, 1.0, 0.5112], ["Si", 0.3333, 0.3333, 0.5112], ["Si", 0.5, 0.6667, 0.5112], ["Si", 0.5, 0.1667, 0.5112], ["Si", 0.6667, 0.5, 0.5112], ["Si", 0.8333, 0.8333, 0.5112], ["Si", 0.6667, 1.0, 0.5112], ["Si", 0.8333, 0.3333, 0.5112], ["Si", 0.0, 0.6667, 0.5112], ["Si", 0.0, 0.1667, 0.5112], ["C", 0.1667, 0.6667, 0.4968], ["C", 0.3333, 0.0, 0.4968], ["C", 0.1667, 0.1667, 0.4968], ["C", 0.3333, 0.5, 0.4968], ["C", 0.5, 0.8333, 0.4968], ["C", 0.5, 0.3333, 0.4968], ["C", 0.6667, 0.6667, 0.4968], ["C", 0.8333, 0.0, 0.4968], ["C", 0.6667, 0.1667, 0.4968], ["C", 0.8333, 0.5, 0.4968], ["C", 0.0, 0.8333, 0.4968], ["C", 0.0, 0.3333, 0.4968], ["Si", 0.1667, 0.6667, 0.4536], ["Si", 0.3333, 0.0, 0.4536], ["Si", 0.1667, 0.1667, 0.4536], ["Si", 0.3333, 0.5, 0.4536], ["Si", 0.5, 0.8333, 0.4536], ["Si", 0.5, 0.3333, 0.4536], ["Si", 0.6667, 0.6667, 0.4536], ["Si", 0.8333, 0.0, 0.4536], ["Si", 0.6667, 0.1667, 0.4536], ["Si", 0.8333, 0.5, 0.4536], ["Si", 0.0, 0.8333, 0.4536], ["Si", 0.0, 0.3333, 0.4536], ["C", 1.0, 0.5, 0.4394], ["C", 0.1667, 0.8333, 0.4394], ["C", 0.0, 0.0, 0.4394], ["C", 0.1667, 0.3333, 0.4394], ["C", 0.3333, 0.6667, 0.4394], ["C", 0.3333, 0.1667, 0.4394], ["C", 0.5, 0.5, 0.4394], ["C", 0.6667, 0.8333, 0.4394], ["C", 0.5, 1.0, 0.4394], ["C", 0.6667, 0.3333, 0.4394], ["C", 0.8333, 0.6667, 0.4394], ["C", 0.8333, 0.1667, 0.4394], ["Si", 1.0, 0.5, 0.3961], ["Si", 0.1667, 0.8333, 0.3961], ["Si", 0.0, 0.0, 0.3961], ["Si", 0.1667, 0.3333, 0.3961], ["Si", 0.3333, 0.6667, 0.3961], ["Si", 0.3333, 0.1667, 0.3961], ["Si", 0.5, 0.5, 0.3961], ["Si", 0.6667, 0.8333, 0.3961], ["Si", 0.5, 1.0, 0.3961], ["Si", 0.6667, 0.3333, 0.3961], ["Si", 0.8333, 0.6667, 0.3961], ["Si", 0.8333, 0.1667, 0.3961], ["C", 0.1667, 0.6667, 0.3817], ["C", 0.3333, 0.0, 0.3817], ["C", 0.1667, 0.1667, 0.3817], ["C", 0.3333, 0.5, 0.3817], ["C", 0.5, 0.8333, 0.3817], ["C", 0.5, 0.3333, 0.3817], ["C", 0.6667, 0.6667, 0.3817], ["C", 0.8333, 0.0, 0.3817], ["C", 0.6667, 0.1667, 0.3817], ["C", 0.8333, 0.5, 0.3817], ["C", 0.0, 0.8333, 0.3817], ["C", 0.0, 0.3333, 0.3817], ["H", 0.1667, 0.6667, 0.3572], ["H", 0.3333, 0.0, 0.3572], ["H", 0.1667, 0.1667, 0.3572], ["H", 0.3333, 0.5, 0.3572], ["H", 0.5, 0.8333, 0.3572], ["H", 0.5, 0.3333, 0.3572], ["H", 0.6667, 0.6667, 0.3572], ["H", 0.8333, 0.0, 0.3572], ["H", 0.6667, 0.1667, 0.3572], ["H", 0.8333, 0.5, 0.3572], ["H", 0.0, 0.8333, 0.3572], ["H", 0.0, 0.3333, 0.3572], ["Si", 0.9985, 0.4984, 0.999], ["Si", 0.163, 0.837, 0.9989], ["Si", 0.9985, 0.0027, 0.0003], ["Si", 0.1657, 0.3336, 0.9987], ["Si", 0.3328, 0.6683, 0.9994], ["Si", 0.3321, 0.1664, 0.9999], ["Si", 0.5015, 0.5025, 0.0024], ["Si", 0.6657, 0.8316, 0.0001], ["Si", 0.497, 0.9991, 0.999], ["Si", 0.6662, 0.3361, 0.9995], ["Si", 0.8334, 0.667, 0.9987], ["Si", 0.8307, 0.1681, 0.9986], ["C", 0.1652, 0.6691, 0.0125], ["C", 0.3309, 0.9999, 0.014], ["C", 0.1666, 0.1675, 0.014], ["C", 0.3322, 0.5012, 0.0141], ["C", 0.4994, 0.8343, 0.014], ["C", 0.4985, 0.3328, 0.0144], ["C", 0.6692, 0.6675, 0.015], ["C", 0.8314, 0.001, 0.0138], ["C", 0.6637, 0.1676, 0.0131], ["C", 0.8331, 0.5012, 0.0138], ["C", 0.9974, 0.8344, 0.0138], ["C", 0.9993, 0.3336, 0.0139], ["Si", 0.1664, 0.6672, 0.0568], ["Si", 0.3327, 0.9998, 0.0573], ["Si", 0.1666, 0.1668, 0.0573], ["Si", 0.3326, 0.5002, 0.0574], ["Si", 0.4999, 0.8336, 0.0572], ["Si", 0.4997, 0.3328, 0.0577], ["Si", 0.6677, 0.6671, 0.0578], ["Si", 0.833, 0.0004, 0.0572], ["Si", 0.6663, 0.1669, 0.0569], ["Si", 0.8333, 0.5002, 0.0572], ["Si", 0.9994, 0.8333, 0.0573], ["Si", 0.9999, 0.3334, 0.057], ["C", 0.1667, 0.5, 0.0718], ["C", 0.3333, 0.8333, 0.0718], ["C", 0.1667, 1.0, 0.0718], ["C", 0.3333, 0.3333, 0.0718], ["C", 0.5, 0.6667, 0.0718], ["C", 0.5, 0.1667, 0.0718], ["C", 0.6667, 0.5, 0.0718], ["C", 0.8333, 0.8333, 0.0718], ["C", 0.6667, 1.0, 0.0718], ["C", 0.8333, 0.3333, 0.0718], ["C", 0.0, 0.6667, 0.0718], ["C", 0.0, 0.1667, 0.0718], ["Si", 0.1667, 0.5, 0.1151], ["Si", 0.3333, 0.8333, 0.1151], ["Si", 0.1667, 1.0, 0.1151], ["Si", 0.3333, 0.3333, 0.1151], ["Si", 0.5, 0.6667, 0.1151], ["Si", 0.5, 0.1667, 0.1151], ["Si", 0.6667, 0.5, 0.1151], ["Si", 0.8333, 0.8333, 0.1151], ["Si", 0.6667, 1.0, 0.1151], ["Si", 0.8333, 0.3333, 0.1151], ["Si", 0.0, 0.6667, 0.1151], ["Si", 0.0, 0.1667, 0.1151], ["C", 0.1667, 0.6667, 0.1295], ["C", 0.3333, 0.0, 0.1295], ["C", 0.1667, 0.1667, 0.1295], ["C", 0.3333, 0.5, 0.1295], ["C", 0.5, 0.8333, 0.1295], ["C", 0.5, 0.3333, 0.1295], ["C", 0.6667, 0.6667, 0.1295], ["C", 0.8333, 0.0, 0.1295], ["C", 0.6667, 0.1667, 0.1295], ["C", 0.8333, 0.5, 0.1295], ["C", 0.0, 0.8333, 0.1295], ["C", 0.0, 0.3333, 0.1295], ["Si", 0.1667, 0.6667, 0.1726], ["Si", 0.3333, 0.0, 0.1726], ["Si", 0.1667, 0.1667, 0.1726], ["Si", 0.3333, 0.5, 0.1726], ["Si", 0.5, 0.8333, 0.1726], ["Si", 0.5, 0.3333, 0.1726], ["Si", 0.6667, 0.6667, 0.1726], ["Si", 0.8333, 0.0, 0.1726], ["Si", 0.6667, 0.1667, 0.1726], ["Si", 0.8333, 0.5, 0.1726], ["Si", 0.0, 0.8333, 0.1726], ["Si", 0.0, 0.3333, 0.1726], ["C", 1.0, 0.5, 0.1869], ["C", 0.1667, 0.8333, 0.1869], ["C", 0.0, 0.0, 0.1869], ["C", 0.1667, 0.3333, 0.1869], ["C", 0.3333, 0.6667, 0.1869], ["C", 0.3333, 0.1667, 0.1869], ["C", 0.5, 0.5, 0.1869], ["C", 0.6667, 0.8333, 0.1869], ["C", 0.5, 1.0, 0.1869], ["C", 0.6667, 0.3333, 0.1869], ["C", 0.8333, 0.6667, 0.1869], ["C", 0.8333, 0.1667, 0.1869], ["Si", 1.0, 0.5, 0.2302], ["Si", 0.1667, 0.8333, 0.2302], ["Si", 0.0, 0.0, 0.2302], ["Si", 0.1667, 0.3333, 0.2302], ["Si", 0.3333, 0.6667, 0.2302], ["Si", 0.3333, 0.1667, 0.2302], ["Si", 0.5, 0.5, 0.2302], ["Si", 0.6667, 0.8333, 0.2302], ["Si", 0.5, 1.0, 0.2302], ["Si", 0.6667, 0.3333, 0.2302], ["Si", 0.8333, 0.6667, 0.2302], ["Si", 0.8333, 0.1667, 0.2302], ["C", 0.1667, 0.6667, 0.2446], ["C", 0.3333, 0.0, 0.2446], ["C", 0.1667, 0.1667, 0.2446], ["C", 0.3333, 0.5, 0.2446], ["C", 0.5, 0.8333, 0.2446], ["C", 0.5, 0.3333, 0.2446], ["C", 0.6667, 0.6667, 0.2446], ["C", 0.8333, 0.0, 0.2446], ["C", 0.6667, 0.1667, 0.2446], ["C", 0.8333, 0.5, 0.2446], ["C", 0.0, 0.8333, 0.2446], ["C", 0.0, 0.3333, 0.2446], ["H", 0.1667, 0.6667, 0.269], ["H", 0.3333, 0.0, 0.269], ["H", 0.1667, 0.1667, 0.269], ["H", 0.3333, 0.5, 0.269], ["H", 0.5, 0.8333, 0.269], ["H", 0.5, 0.3333, 0.269], ["H", 0.6667, 0.6667, 0.269], ["H", 0.8333, 0.0, 0.269], ["H", 0.6667, 0.1667, 0.269], ["H", 0.8333, 0.5, 0.269], ["H", 0.0, 0.8333, 0.269], ["H", 0.0, 0.3333, 0.269], ["Zr", 0.9748, 0.8523, 0.9302], ["O", 0.5048, 0.0245, 0.7814], ["O", 0.1752, 0.4397, 0.8321], ["Zr", 0.4675, 0.8422, 0.8738], ["Zr", 0.3663, 0.5641, 0.6975], ["O", 0.2013, 0.2022, 0.8356], ["Zr", 0.4918, 0.6642, 0.9369], ["O", 0.1606, 0.128, 0.7656], ["O", 0.665, 0.3543, 0.9615], ["Zr", 0.112, 0.7731, 0.87], ["O", 0.9671, 0.6729, 0.9058], ["O", 0.1723, 0.9934, 0.7168], ["O", 0.6517, 0.347, 0.6644], ["O", 0.1714, 0.5269, 0.7183], ["O", 0.9126, 0.9657, 0.9017], ["O", 0.4943, 0.3667, 0.8555], ["O", 0.3087, 0.8332, 0.9007], ["Zr", 0.2906, 0.0424, 0.7593], ["O", 0.3196, 0.6846, 0.7759], ["Zr", 0.9793, 0.3679, 0.6957], ["O", 0.4623, 0.1711, 0.9065], ["O", 0.3247, 0.8648, 0.7318], ["O", 0.2698, 0.7634, 0.8438], ["O", 0.8324, 0.8661, 0.7185], ["Ho", 0.6652, 0.2206, 0.7503], ["O", 0.5177, 0.7048, 0.7275], ["O", 0.4303, 0.2514, 0.7856], ["O", 0.6987, 0.317, 0.8285], ["O", 0.9048, 0.8521, 0.7766], ["Zr", 0.139, 0.6669, 0.7483], ["Zr", 0.5439, 0.3845, 0.6981], ["O", 0.9759, 0.6114, 0.8407], ["O", 0.511, 0.5077, 0.9646], ["O", 0.8291, 0.168, 0.9618], ["O", 0.0695, 0.3071, 0.7809], ["O", 0.6712, 0.842, 0.6627], ["O", 0.8655, 0.0772, 0.8343], ["Zr", 0.7657, 0.9974, 0.6931], ["Zr", 0.4872, 0.3468, 0.9342], ["O", 0.6802, 0.8835, 0.774], ["Zr", 0.3394, 0.6406, 0.8205], ["O", 0.4759, 0.9901, 0.9617], ["Zr", 0.4955, 0.857, 0.7546], ["Zr", 0.0109, 0.0572, 0.8603], ["O", 0.8339, 0.3611, 0.7217], ["O", 0.6608, 0.4487, 0.9065], ["O", 0.3946, 0.6135, 0.8652], ["Zr", 0.3112, 0.3958, 0.8677], ["O", 0.7355, 0.5908, 0.7928], ["Zr", 0.2397, 0.3023, 0.7956], ["Ho", 0.3623, 0.9943, 0.6894], ["O", 0.9982, 0.6879, 0.7234], ["Zr", 0.9792, 0.8138, 0.6941], ["O", 0.9935, 0.4978, 0.6624], ["Zr", 0.9657, 0.7312, 0.8034], ["Ho", 0.9219, 0.0756, 0.766], ["Zr", 0.6607, 0.0469, 0.8185], ["O", 0.1557, 0.8431, 0.6641], ["Ho", 0.165, 0.1819, 0.6985], ["O", 0.3425, 0.1674, 0.9615], ["O", 0.1626, 0.324, 0.9618], ["O", 0.3541, 0.3793, 0.7148], ["O", 0.9946, 0.5635, 0.7823], ["O", 0.494, 0.5071, 0.6653], ["O", 0.1517, 0.9527, 0.9024], ["O", 0.8449, 0.6708, 0.9603], ["O", 0.341, 0.6676, 0.9617], ["O", 0.5845, 0.0649, 0.8608], ["Zr", 0.3322, 0.9846, 0.9318], ["O", 0.1558, 0.8565, 0.9607], ["O", 0.4266, 0.4954, 0.8066], ["O", 0.6552, 0.8071, 0.9631], ["O", 0.5767, 0.8135, 0.9051], ["O", 0.5304, 0.005, 0.6623], ["O", 0.1651, 0.3508, 0.6658], ["O", 0.1153, 0.2466, 0.8868], ["O", 0.9946, 0.0029, 0.6654], ["Zr", 0.5722, 0.409, 0.8126], ["O", 0.9977, 0.0047, 0.9621], ["O", 0.4004, 0.4523, 0.9111], ["O", 0.841, 0.6803, 0.6632], ["O", 0.8217, 0.3356, 0.8972], ["O", 0.1607, 0.8489, 0.7792], ["O", 0.8445, 0.1783, 0.664], ["O", 0.6615, 0.5361, 0.728], ["O", 0.0347, 0.882, 0.8422], ["Ho", 0.9571, 0.3923, 0.8141], ["O", 0.7955, 0.1913, 0.7859], ["O", 0.4685, 0.1851, 0.7239], ["Zr", 0.635, 0.2817, 0.8757], ["Zr", 0.8473, 0.4823, 0.9301], ["O", 0.6404, 0.0251, 0.7241], ["O", 0.5395, 0.8353, 0.828], ["O", 0.3385, 0.1787, 0.6656], ["Ho", 0.9909, 0.1811, 0.9324], ["Zr", 0.7163, 0.7181, 0.7538], ["O", 0.987, 0.4927, 0.9616], ["O", 0.959, 0.1656, 0.7167], ["O", 0.3425, 0.6745, 0.6634]]}, "structure_after_r2scan": {"lattice_angstrom": [[9.228, 5.328, 0.0], [-9.228, 5.328, 0.0], [0.0, 0.0, 43.759]], "sites_fractional": [["Si", 0.9992, 0.5013, 0.6259], ["Si", 0.1648, 0.8342, 0.6262], ["Si", 0.9984, 0.0002, 0.6272], ["Si", 0.1676, 0.3381, 0.6276], ["Si", 0.3355, 0.6698, 0.6264], ["Si", 0.3361, 0.1693, 0.6274], ["Si", 0.5002, 0.5018, 0.627], ["Si", 0.6663, 0.833, 0.6254], ["Si", 0.5082, 0.0016, 0.6258], ["Si", 0.6661, 0.3363, 0.6273], ["Si", 0.8338, 0.6676, 0.6262], ["Si", 0.8355, 0.1702, 0.6259], ["C", 0.1673, 0.6687, 0.6125], ["C", 0.3359, 0.0015, 0.6132], ["C", 0.1671, 0.1686, 0.6139], ["C", 0.334, 0.5016, 0.6125], ["C", 0.5011, 0.8334, 0.6111], ["C", 0.4996, 0.3352, 0.6124], ["C", 0.6666, 0.6664, 0.6122], ["C", 0.834, 0.0019, 0.6122], ["C", 0.6702, 0.1717, 0.6121], ["C", 0.8329, 0.5012, 0.6121], ["C", 0.9999, 0.8357, 0.6119], ["C", 0.0019, 0.3354, 0.612], ["Si", 0.1668, 0.667, 0.569], ["Si", 0.3338, 0.0003, 0.5693], ["Si", 0.1667, 0.167, 0.5695], ["Si", 0.3333, 0.5, 0.5691], ["Si", 0.5, 0.833, 0.5685], ["Si", 0.4998, 0.3336, 0.5691], ["Si", 0.6663, 0.6661, 0.5689], ["Si", 0.8336, 0.0003, 0.5688], ["Si", 0.6676, 0.168, 0.5689], ["Si", 0.8329, 0.4999, 0.569], ["Si", 0.9999, 0.8338, 0.5688], ["Si", 0.0004, 0.3335, 0.5688], ["C", 0.1667, 0.5, 0.5545], ["C", 0.3333, 0.8333, 0.5545], ["C", 0.1667, 1.0, 0.5545], ["C", 0.3333, 0.3333, 0.5545], ["C", 0.5, 0.6667, 0.5545], ["C", 0.5, 0.1667, 0.5545], ["C", 0.6667, 0.5, 0.5545], ["C", 0.8333, 0.8333, 0.5545], ["C", 0.6667, 1.0, 0.5545], ["C", 0.8333, 0.3333, 0.5545], ["C", 0.0, 0.6667, 0.5545], ["C", 0.0, 0.1667, 0.5545], ["Si", 0.1667, 0.5, 0.5112], ["Si", 0.3333, 0.8333, 0.5112], ["Si", 0.1667, 1.0, 0.5112], ["Si", 0.3333, 0.3333, 0.5112], ["Si", 0.5, 0.6667, 0.5112], ["Si", 0.5, 0.1667, 0.5112], ["Si", 0.6667, 0.5, 0.5112], ["Si", 0.8333, 0.8333, 0.5112], ["Si", 0.6667, 1.0, 0.5112], ["Si", 0.8333, 0.3333, 0.5112], ["Si", 0.0, 0.6667, 0.5112], ["Si", 0.0, 0.1667, 0.5112], ["C", 0.1667, 0.6667, 0.4968], ["C", 0.3333, 0.0, 0.4968], ["C", 0.1667, 0.1667, 0.4968], ["C", 0.3333, 0.5, 0.4968], ["C", 0.5, 0.8333, 0.4968], ["C", 0.5, 0.3333, 0.4968], ["C", 0.6667, 0.6667, 0.4968], ["C", 0.8333, 0.0, 0.4968], ["C", 0.6667, 0.1667, 0.4968], ["C", 0.8333, 0.5, 0.4968], ["C", 0.0, 0.8333, 0.4968], ["C", 0.0, 0.3333, 0.4968], ["Si", 0.1667, 0.6667, 0.4536], ["Si", 0.3333, 0.0, 0.4536], ["Si", 0.1667, 0.1667, 0.4536], ["Si", 0.3333, 0.5, 0.4536], ["Si", 0.5, 0.8333, 0.4536], ["Si", 0.5, 0.3333, 0.4536], ["Si", 0.6667, 0.6667, 0.4536], ["Si", 0.8333, 0.0, 0.4536], ["Si", 0.6667, 0.1667, 0.4536], ["Si", 0.8333, 0.5, 0.4536], ["Si", 0.0, 0.8333, 0.4536], ["Si", 0.0, 0.3333, 0.4536], ["C", 1.0, 0.5, 0.4394], ["C", 0.1667, 0.8333, 0.4394], ["C", 0.0, 0.0, 0.4394], ["C", 0.1667, 0.3333, 0.4394], ["C", 0.3333, 0.6667, 0.4394], ["C", 0.3333, 0.1667, 0.4394], ["C", 0.5, 0.5, 0.4394], ["C", 0.6667, 0.8333, 0.4394], ["C", 0.5, 1.0, 0.4394], ["C", 0.6667, 0.3333, 0.4394], ["C", 0.8333, 0.6667, 0.4394], ["C", 0.8333, 0.1667, 0.4394], ["Si", 1.0, 0.5, 0.3961], ["Si", 0.1667, 0.8333, 0.3961], ["Si", 0.0, 0.0, 0.3961], ["Si", 0.1667, 0.3333, 0.3961], ["Si", 0.3333, 0.6667, 0.3961], ["Si", 0.3333, 0.1667, 0.3961], ["Si", 0.5, 0.5, 0.3961], ["Si", 0.6667, 0.8333, 0.3961], ["Si", 0.5, 1.0, 0.3961], ["Si", 0.6667, 0.3333, 0.3961], ["Si", 0.8333, 0.6667, 0.3961], ["Si", 0.8333, 0.1667, 0.3961], ["C", 0.1667, 0.6667, 0.3817], ["C", 0.3333, 0.0, 0.3817], ["C", 0.1667, 0.1667, 0.3817], ["C", 0.3333, 0.5, 0.3817], ["C", 0.5, 0.8333, 0.3817], ["C", 0.5, 0.3333, 0.3817], ["C", 0.6667, 0.6667, 0.3817], ["C", 0.8333, 0.0, 0.3817], ["C", 0.6667, 0.1667, 0.3817], ["C", 0.8333, 0.5, 0.3817], ["C", 0.0, 0.8333, 0.3817], ["C", 0.0, 0.3333, 0.3817], ["H", 0.1667, 0.6667, 0.3572], ["H", 0.3333, 0.0, 0.3572], ["H", 0.1667, 0.1667, 0.3572], ["H", 0.3333, 0.5, 0.3572], ["H", 0.5, 0.8333, 0.3572], ["H", 0.5, 0.3333, 0.3572], ["H", 0.6667, 0.6667, 0.3572], ["H", 0.8333, 0.0, 0.3572], ["H", 0.6667, 0.1667, 0.3572], ["H", 0.8333, 0.5, 0.3572], ["H", 0.0, 0.8333, 0.3572], ["H", 0.0, 0.3333, 0.3572], ["Si", 0.9987, 0.4958, 0.9995], ["Si", 0.1634, 0.8339, 0.9993], ["Si", 0.9982, 0.9991, 0.0004], ["Si", 0.1648, 0.33, 0.9986], ["Si", 0.3325, 0.6649, 0.9996], ["Si", 0.3322, 0.1631, 0.9999], ["Si", 0.5009, 0.4988, 0.0024], ["Si", 0.6644, 0.828, 0.0001], ["Si", 0.4972, 0.996, 0.9994], ["Si", 0.6667, 0.3333, 1.0], ["Si", 0.8333, 0.664, 0.999], ["Si", 0.8312, 0.1653, 0.9986], ["C", 0.1654, 0.6665, 0.0127], ["C", 0.3313, 0.9974, 0.0142], ["C", 0.1665, 0.1645, 0.0139], ["C", 0.3319, 0.498, 0.014], ["C", 0.4991, 0.8314, 0.0142], ["C", 0.4986, 0.3302, 0.0144], ["C", 0.6685, 0.6645, 0.0149], ["C", 0.8309, 0.9979, 0.0137], ["C", 0.6642, 0.1649, 0.0132], ["C", 0.8333, 0.4987, 0.014], ["C", 0.9976, 0.8317, 0.0139], ["C", 0.9993, 0.3311, 0.014], ["Si", 0.1665, 0.6668, 0.0569], ["Si", 0.3327, 0.9994, 0.0574], ["Si", 0.1666, 0.1663, 0.0572], ["Si", 0.3325, 0.4994, 0.0573], ["Si", 0.4999, 0.8331, 0.0573], ["Si", 0.4996, 0.3323, 0.0577], ["Si", 0.6676, 0.6665, 0.0577], ["Si", 0.8327, 0.9997, 0.0571], ["Si", 0.6663, 0.1664, 0.0569], ["Si", 0.8332, 0.4997, 0.0573], ["Si", 0.9993, 0.8328, 0.0573], ["Si", 0.9998, 0.3328, 0.057], ["C", 0.1667, 0.5, 0.0718], ["C", 0.3333, 0.8333, 0.0718], ["C", 0.1667, 1.0, 0.0718], ["C", 0.3333, 0.3333, 0.0718], ["C", 0.5, 0.6667, 0.0718], ["C", 0.5, 0.1667, 0.0718], ["C", 0.6667, 0.5, 0.0718], ["C", 0.8333, 0.8333, 0.0718], ["C", 0.6667, 1.0, 0.0718], ["C", 0.8333, 0.3333, 0.0718], ["C", 0.0, 0.6667, 0.0718], ["C", 0.0, 0.1667, 0.0718], ["Si", 0.1667, 0.5, 0.1151], ["Si", 0.3333, 0.8333, 0.1151], ["Si", 0.1667, 1.0, 0.1151], ["Si", 0.3333, 0.3333, 0.1151], ["Si", 0.5, 0.6667, 0.1151], ["Si", 0.5, 0.1667, 0.1151], ["Si", 0.6667, 0.5, 0.1151], ["Si", 0.8333, 0.8333, 0.1151], ["Si", 0.6667, 1.0, 0.1151], ["Si", 0.8333, 0.3333, 0.1151], ["Si", 0.0, 0.6667, 0.1151], ["Si", 0.0, 0.1667, 0.1151], ["C", 0.1667, 0.6667, 0.1295], ["C", 0.3333, 0.0, 0.1295], ["C", 0.1667, 0.1667, 0.1295], ["C", 0.3333, 0.5, 0.1295], ["C", 0.5, 0.8333, 0.1295], ["C", 0.5, 0.3333, 0.1295], ["C", 0.6667, 0.6667, 0.1295], ["C", 0.8333, 0.0, 0.1295], ["C", 0.6667, 0.1667, 0.1295], ["C", 0.8333, 0.5, 0.1295], ["C", 0.0, 0.8333, 0.1295], ["C", 0.0, 0.3333, 0.1295], ["Si", 0.1667, 0.6667, 0.1726], ["Si", 0.3333, 0.0, 0.1726], ["Si", 0.1667, 0.1667, 0.1726], ["Si", 0.3333, 0.5, 0.1726], ["Si", 0.5, 0.8333, 0.1726], ["Si", 0.5, 0.3333, 0.1726], ["Si", 0.6667, 0.6667, 0.1726], ["Si", 0.8333, 0.0, 0.1726], ["Si", 0.6667, 0.1667, 0.1726], ["Si", 0.8333, 0.5, 0.1726], ["Si", 0.0, 0.8333, 0.1726], ["Si", 0.0, 0.3333, 0.1726], ["C", 1.0, 0.5, 0.1869], ["C", 0.1667, 0.8333, 0.1869], ["C", 0.0, 0.0, 0.1869], ["C", 0.1667, 0.3333, 0.1869], ["C", 0.3333, 0.6667, 0.1869], ["C", 0.3333, 0.1667, 0.1869], ["C", 0.5, 0.5, 0.1869], ["C", 0.6667, 0.8333, 0.1869], ["C", 0.5, 1.0, 0.1869], ["C", 0.6667, 0.3333, 0.1869], ["C", 0.8333, 0.6667, 0.1869], ["C", 0.8333, 0.1667, 0.1869], ["Si", 1.0, 0.5, 0.2302], ["Si", 0.1667, 0.8333, 0.2302], ["Si", 0.0, 0.0, 0.2302], ["Si", 0.1667, 0.3333, 0.2302], ["Si", 0.3333, 0.6667, 0.2302], ["Si", 0.3333, 0.1667, 0.2302], ["Si", 0.5, 0.5, 0.2302], ["Si", 0.6667, 0.8333, 0.2302], ["Si", 0.5, 1.0, 0.2302], ["Si", 0.6667, 0.3333, 0.2302], ["Si", 0.8333, 0.6667, 0.2302], ["Si", 0.8333, 0.1667, 0.2302], ["C", 0.1667, 0.6667, 0.2446], ["C", 0.3333, 0.0, 0.2446], ["C", 0.1667, 0.1667, 0.2446], ["C", 0.3333, 0.5, 0.2446], ["C", 0.5, 0.8333, 0.2446], ["C", 0.5, 0.3333, 0.2446], ["C", 0.6667, 0.6667, 0.2446], ["C", 0.8333, 0.0, 0.2446], ["C", 0.6667, 0.1667, 0.2446], ["C", 0.8333, 0.5, 0.2446], ["C", 0.0, 0.8333, 0.2446], ["C", 0.0, 0.3333, 0.2446], ["H", 0.1667, 0.6667, 0.269], ["H", 0.3333, 0.0, 0.269], ["H", 0.1667, 0.1667, 0.269], ["H", 0.3333, 0.5, 0.269], ["H", 0.5, 0.8333, 0.269], ["H", 0.5, 0.3333, 0.269], ["H", 0.6667, 0.6667, 0.269], ["H", 0.8333, 0.0, 0.269], ["H", 0.6667, 0.1667, 0.269], ["H", 0.8333, 0.5, 0.269], ["H", 0.0, 0.8333, 0.269], ["H", 0.0, 0.3333, 0.269], ["Zr", 0.9773, 0.8428, 0.9311], ["O", 0.5075, 0.0108, 0.7808], ["O", 0.1716, 0.4262, 0.8315], ["Zr", 0.4679, 0.8301, 0.8734], ["Zr", 0.367, 0.5543, 0.697], ["O", 0.2017, 0.1888, 0.836], ["Zr", 0.4892, 0.6554, 0.9374], ["O", 0.1586, 0.111, 0.7674], ["O", 0.6667, 0.3495, 0.9619], ["Zr", 0.114, 0.7615, 0.8707], ["O", 0.9694, 0.6624, 0.9065], ["O", 0.174, 0.9877, 0.717], ["O", 0.6544, 0.3421, 0.6646], ["O", 0.1736, 0.5178, 0.7183], ["O", 0.9148, 0.9558, 0.9023], ["O", 0.4946, 0.3507, 0.8559], ["O", 0.3105, 0.8223, 0.9009], ["Zr", 0.2936, 0.0322, 0.7599], ["O", 0.3226, 0.6728, 0.7756], ["Zr", 0.9824, 0.3607, 0.6954], ["O", 0.4662, 0.1611, 0.9071], ["O", 0.3271, 0.8564, 0.7318], ["O", 0.271, 0.7516, 0.8439], ["O", 0.8373, 0.8594, 0.7194], ["Ho", 0.6681, 0.2034, 0.7498], ["O", 0.5184, 0.6914, 0.7276], ["O", 0.4316, 0.2365, 0.7859], ["O", 0.7061, 0.3146, 0.8293], ["O", 0.9064, 0.8402, 0.7769], ["Zr", 0.1414, 0.6563, 0.7486], ["Zr", 0.5456, 0.3755, 0.6982], ["O", 0.9791, 0.6009, 0.8411], ["O", 0.5092, 0.4994, 0.9645], ["O", 0.8321, 0.1655, 0.9618], ["O", 0.0674, 0.2916, 0.7808], ["O", 0.671, 0.8373, 0.6628], ["O", 0.8646, 0.0595, 0.8349], ["Zr", 0.776, 0.9899, 0.6927], ["Zr", 0.491, 0.3386, 0.9343], ["O", 0.682, 0.8737, 0.775], ["Zr", 0.3363, 0.6267, 0.8205], ["O", 0.477, 0.9847, 0.9622], ["Zr", 0.4974, 0.8443, 0.754], ["Zr", 0.0123, 0.0439, 0.8611], ["O", 0.841, 0.3517, 0.7231], ["O", 0.6641, 0.4376, 0.9062], ["O", 0.39, 0.5989, 0.8655], ["Zr", 0.3131, 0.3837, 0.8679], ["O", 0.7362, 0.5803, 0.7934], ["Zr", 0.2374, 0.2879, 0.7962], ["Ho", 0.3605, 0.9858, 0.6897], ["O", 0.0022, 0.6814, 0.7238], ["Zr", 0.9819, 0.8058, 0.6943], ["O", 0.9939, 0.4926, 0.6629], ["Zr", 0.968, 0.7203, 0.804], ["Ho", 0.9245, 0.0641, 0.7648], ["Zr", 0.6651, 0.0265, 0.8178], ["O", 0.1573, 0.8402, 0.6641], ["Ho", 0.1688, 0.1744, 0.6974], ["O", 0.3443, 0.1617, 0.9615], ["O", 0.1598, 0.3172, 0.9618], ["O", 0.3554, 0.3693, 0.7146], ["O", 0.9979, 0.5521, 0.7825], ["O", 0.495, 0.5004, 0.6653], ["O", 0.1534, 0.9424, 0.9027], ["O", 0.845, 0.6659, 0.9607], ["O", 0.3397, 0.662, 0.9619], ["O", 0.5885, 0.0521, 0.8598], ["Zr", 0.3346, 0.9756, 0.932], ["O", 0.1567, 0.8517, 0.9611], ["O", 0.4247, 0.4792, 0.8082], ["O", 0.6502, 0.8006, 0.9633], ["O", 0.5756, 0.7999, 0.9047], ["O", 0.5266, 0.0018, 0.6624], ["O", 0.1676, 0.3458, 0.666], ["O", 0.1172, 0.2345, 0.8872], ["O", 0.9923, 0.9974, 0.6657], ["Zr", 0.5724, 0.3957, 0.813], ["O", 0.9969, 0.9984, 0.9622], ["O", 0.4013, 0.4402, 0.911], ["O", 0.8422, 0.676, 0.6635], ["O", 0.8231, 0.3213, 0.8982], ["O", 0.1631, 0.8376, 0.7797], ["O", 0.8462, 0.1724, 0.6642], ["O", 0.6637, 0.5262, 0.7284], ["O", 0.0355, 0.8694, 0.8428], ["Ho", 0.956, 0.3792, 0.8135], ["O", 0.797, 0.1783, 0.786], ["O", 0.4732, 0.1756, 0.7239], ["Zr", 0.6383, 0.2685, 0.8758], ["Zr", 0.8486, 0.4706, 0.9303], ["O", 0.6509, 0.0152, 0.7244], ["O", 0.5382, 0.8161, 0.8282], ["O", 0.3396, 0.1707, 0.6657], ["Ho", 0.9912, 0.1712, 0.9328], ["Zr", 0.7186, 0.7063, 0.7548], ["O", 0.9887, 0.4902, 0.9622], ["O", 0.9676, 0.1597, 0.7167], ["O", 0.3438, 0.6694, 0.6638]]}, "definitions": "The barrier for holes is the channel's valence edge less the insulator's, and that for electrons is the insulator's conduction edge less the channel's. By our own rule, the glass's valence edge passes over one filled level for every 20 anions, which in oxides usually puts it 0.2 to 0.7 eV under the highest, and with nitrogen can put it further. Its conduction edge passes over up to as many empty levels that are spread over fewer than ten atoms.", "run_times": ["r²SCAN and HSE06 on the channel's crystal in our DFT code (8 atoms): 8 s on 16 vCPUs (Intel Xeon).", "melt, quench and vibrations of the glass with PET-MAD, 6 runs (87 atoms): 1,401 to 1,498 s each on 4 vCPUs (AMD EPYC).", "r²SCAN relaxation of the glass in our DFT code, 6 runs (87 atoms): 111 to 267 s each on 16 vCPUs (AMD EPYC, Intel Xeon).", "levels of the glass in our DFT code, once with HSE06 and twice with dielectric-dependent PBE0, 6 runs (87 atoms): 180 to 390 s each on 16 vCPUs (AMD EPYC, Intel Xeon).", "melt and quench of the insulator on the channel with PET-MAD, 10 runs (267 atoms): 757 to 2,320 s each on 16 vCPUs (AMD EPYC, Intel Xeon).", "r²SCAN relaxation of the stack in our DFT code, 10 runs (363 atoms): 226 to 630 s each on 16 vCPUs (AMD EPYC, Intel Xeon)."]}